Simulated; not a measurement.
{"formula": "Ba2Sc2Si2O", "space_group": "I4/mmm", "property": "electric field gradients and quadrupole couplings", "method": {"name": "r²SCAN+rVV10", "program": "dft", "known_error": "In our tests on 74 crystals, 83 quadrupole couplings of various elements lay typically 10% from the measured ones, and within 25% four times in five, though small ones can be far off."}, "notes": ["The gradients are for atoms at rest. Vzz is the tensor's principal value of largest size. A coupling is the size of eQVzz/h, for the isotope's tabulated quadrupole moment Q (Stone, IAEA, INDC(NDS)-0833, 2021)."], "caution": "Some of these results are doubtful; see the notes after them.", "structure": {"cell": {"a": 4.429, "c": 17.324}, "sites": [["Ba", "4e", 0, 0, 0.1696], ["Sc", "4c", 0, 0.5, 0], ["Si", "4e", 0, 0, 0.3925], ["O", "2a", 0, 0, 0]], "relaxed_in": "r²SCAN+rVV10", "starting_structure": "a guess, made by putting other elements into another crystal's structure, and relaxing or resizing it with learned potentials"}, "values": {"sites": {"Ba": {"Vzz_1e21_V_per_m2": 3.85, "asymmetry": 0.0, "isotope": "137Ba", "quadrupole_coupling_size_MHz": 22.0, "highest_NQR_line_MHz": 11.0}, "Sc": {"Vzz_1e21_V_per_m2": -1.32, "asymmetry": 0.8, "Vzz_axis": "at right angles to c (towards a neighbouring O)", "isotope": "45Sc", "quadrupole_coupling_size_MHz": 7.03, "highest_NQR_line_MHz": 1.4}, "Si": {"Vzz_1e21_V_per_m2": 0.24, "asymmetry": 0.0}, "O": {"Vzz_1e21_V_per_m2": -0.61, "asymmetry": 0.0, "isotope": "17O", "quadrupole_coupling_size_MHz": 0.377, "highest_NQR_line_MHz": 0.113}}}, "ground_state": {"method": "r²SCAN+rVV10", "program": "dft", "energy_above_hull_meV_per_atom": 0, "magnetic_order": "none"}, "notes_on_the_results": {"notes": ["At Ba, Si and O, a coarser mesh of k-points may change the gradient by up to a quarter, or by 0.04 × 10²¹ V/m² where it is small.", "Where the asymmetry is near 1, Vzz's sign and axis say little.", "The remaining notes are on the crystal's structure and ground state.", "The ground state's bands, in r²SCAN+rVV10, touch or overlap only slightly, and that functional can close a real gap."]}, "run_times": {"this_property": ["r²SCAN+rVV10 single point with electric field gradients, 2 runs (7 atoms): 7 s (1,125 k-points) and 10 s (2,352 k-points) on 16 vCPUs (AMD EPYC)."]}}